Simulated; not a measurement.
{"material": "amorphous Ca₀.₆Hf₀.₄O₁.₄ on monolayer MoTe₂", "family": "amorphous insulators on monolayer channels", "design": {"channel": "MoTe2", "host": "Ca", "guest": "Hf", "share": 0.4, "nitrogen": 0}, "what": "one periodic stack of amorphous Ca₀.₆Hf₀.₄O₁.₄ and monolayer MoTe₂, with two interfaces", "formula": "Ca36Hf24Mo12H8O88Te24", "method": "A stack is periodic, with one perfect trigonal prismatic sheet of 12 formula units between the two faces of a film of the insulator. The film was melted and quenched alone by the learned potential PET-MAD, with every mass set to 25 u, and four hydrogens on each face, which extra anions balance (two H₂O in an oxide). Restraints kept it within 21 Å, the anions apart, and each hydrogen on an anion near its face. That potential, with D3's dispersion, laid the sheet on the film and set the stack's height. Then r²SCAN+rVV10 relaxed its atoms for up to about eight steps at Γ, and r²SCAN at one other k-point lined up the sheet and the film's middle by the potentials at their atoms. The insulator's edges are medians over 6 cells of the glass alone, which PET-MAD quenched and r²SCAN relaxed. They are from PBE0 with 1/ε∞ of exact exchange, in one snapshot of PET-MAD's zero-point and 300 K vibrations. The sheet is cut from the 2H crystal, as r²SCAN+rVV10 relaxes that. Its edges are the free sheet's in HSE06, each moved as spin–orbit coupling moves r²SCAN's. The code is our DFT code, but for the crystal, the spin–orbit shifts and the glass's ε∞, which are VASP's.", "check_against_measurements": {"summary": "This method failed its check, against 20 barriers for holes by photoemission on MoS₂ and WS₂ of one or more layers. A change of insulator was 1.31 eV off (root mean square), where 0.5 was allowed and predicting no change gives 1.28. The values were 1.0 eV off, and the worst, one each of TiO₂ and ZnO, 2.5 eV. Three changes of channel on silica were 0.95 eV off, against 0.57. Six conduction edges by internal photoemission were from 0.4 eV too low to 1.4 eV too high. These figures are from before hydrogen was tethered to the anions in the melt. The channel's gap, which the barrier for electrons subtracts, is unchecked, as are the density, the permittivity and the bonds.", "properties": {}}, "caveats": ["The barriers rest on the dipoles of the film's faces, which the potential and the assumed amount of hydrogen set, and the standard errors leave that out. The potential feels no long-range field, and nothing keeps a film unpolarised. So a stack's barriers are for the film's middle, between faces whose own can differ by 2 eV. An insulator that is grown on a sheet may meet it quite differently, and its screening of the sheet's gap isn't included.", "A stack has a gap if r²SCAN gives it over 0.3 eV at its one k-point. The others are averaged in, and the mean is unsound if they are the majority.", "By our own rule, a cell is partly crystallised if its cations' strongest Bragg peak is over half a perfect crystal's. Glassy ones have 0.15 to 0.4 of it, and some lie between.", "The hybrid's gaps of these glasses can miss those of real films by about 2 eV either way. Silica's is 9.9 eV against a measured 8.9 (Afanas'ev and Stesmans, 2000).", "The quick quench leaves defects in some films, such as molecules of water, or silicon with under four anions."], "this_stack": {"electron_barrier_ev": 2.992, "hole_barrier_ev": 1.591, "r2scan_gap_at_one_k_point_ev": 1.431}, "mean_of_all_stacks": {"electron_barrier_ev": 2.956, "hole_barrier_ev": 1.628, "percent_with_a_gap": 100.0}, "partly_crystallised": false, "strongest_bragg_peak_of_the_cations": 0.192, "closest_pair_across_without_hydrogen": {"atoms": "Te–O", "angstrom": 2.91}, "hydrogens_on_no_anion": 0, "oxygens_with_two_or_more_hydrogens": 0, "quench_ps": 14.7, "structure_from_learned_potential": {"lattice_angstrom": [[12.271, 0.0, 0.0], [-6.135, 10.627, 0.0], [0.0, 0.0, 25.782]], "sites_fractional": [["Mo", 0.1706, 0.6883, 0.0652], ["Te", 0.8365, 0.3521, 0.9978], ["Te", 0.8387, 0.3539, 0.1377], ["Mo", 0.3383, 0.0218, 0.0682], ["Te", 0.0006, 0.686, 0.9973], ["Te", 0.0058, 0.6852, 0.1367], ["Mo", 0.1712, 0.1868, 0.0679], ["Te", 0.8384, 0.8536, 0.9987], ["Te", 0.8375, 0.8526, 0.1379], ["Mo", 0.3356, 0.5177, 0.0661], ["Te", 0.0042, 0.1857, 0.9985], ["Te", 0.0061, 0.1894, 0.1378], ["Mo", 0.5057, 0.8539, 0.0674], ["Te", 0.1691, 0.5185, 0.9965], ["Te", 0.171, 0.5234, 0.1345], ["Mo", 0.5038, 0.3546, 0.0683], ["Te", 0.1703, 0.0188, 0.9985], ["Te", 0.1714, 0.0204, 0.1379], ["Mo", 0.6709, 0.6858, 0.0674], ["Te", 0.337, 0.351, 0.997], ["Te", 0.3364, 0.3539, 0.1374], ["Mo", 0.8394, 0.0207, 0.0688], ["Te", 0.5044, 0.686, 0.9971], ["Te", 0.5008, 0.6837, 0.135], ["Mo", 0.672, 0.187, 0.0686], ["Te", 0.3414, 0.8574, 0.998], ["Te", 0.3362, 0.8525, 0.1359], ["Mo", 0.8368, 0.519, 0.0678], ["Te", 0.5051, 0.1887, 0.9995], ["Te", 0.5046, 0.1877, 0.1378], ["Mo", 0.0045, 0.8525, 0.0684], ["Te", 0.6704, 0.5191, 0.9982], ["Te", 0.6709, 0.5199, 0.1378], ["Mo", 0.0036, 0.3534, 0.0672], ["Te", 0.6746, 0.0203, 0.9996], ["Te", 0.6712, 0.02, 0.1378], ["O", 0.7414, 0.3486, 0.841], ["O", 0.4077, 0.9222, 0.6253], ["Hf", 0.7481, 0.558, 0.6627], ["Ca", 0.0846, 0.9374, 0.3222], ["O", 0.3168, 0.4963, 0.8425], ["O", 0.9943, 0.0397, 0.2742], ["Ca", 0.5242, 0.2033, 0.5027], ["Ca", 0.4276, 0.5294, 0.6775], ["Ca", 0.1916, 0.8672, 0.832], ["Ca", 0.3628, 0.97, 0.7287], ["Ca", 0.9088, 0.5038, 0.575], ["O", 0.9095, 0.1513, 0.5329], ["O", 0.6943, 0.5025, 0.3168], ["Ca", 0.9989, 0.6807, 0.7393], ["O", 0.2247, 0.0955, 0.3745], ["O", 0.6141, 0.3752, 0.6428], ["O", 0.0718, 0.1109, 0.7175], ["O", 0.5031, 0.8419, 0.2464], ["O", 0.3086, 0.0939, 0.6732], ["Hf", 0.9863, 0.0377, 0.5486], ["O", 0.5733, 0.5259, 0.837], ["Ca", 0.6963, 0.1004, 0.4284], ["O", 0.1936, 0.7158, 0.8844], ["Hf", 0.4158, 0.8694, 0.4692], ["O", 0.1128, 0.5612, 0.5992], ["O", 0.4864, 0.2655, 0.2965], ["O", 0.387, 0.0166, 0.4654], ["Hf", 0.8072, 0.393, 0.4407], ["Hf", 0.2611, 0.2697, 0.3953], ["Ca", 0.0376, 0.2832, 0.4574], ["O", 0.1517, 0.5739, 0.3158], ["O", 0.1638, 0.1961, 0.8086], ["Hf", 0.56, 0.8814, 0.6472], ["O", 0.8856, 0.4647, 0.3664], ["O", 0.1401, 0.8375, 0.6008], ["O", 0.7038, 0.0513, 0.6252], ["O", 0.0843, 0.7618, 0.3344], ["Ca", 0.1266, 0.2524, 0.2866], ["O", 0.6079, 0.1897, 0.5868], ["O", 0.8845, 0.2795, 0.4104], ["O", 0.3574, 0.4298, 0.4493], ["O", 0.6543, 0.5237, 0.7346], ["Ca", 0.2192, 0.9501, 0.5233], ["O", 0.7422, 0.2599, 0.4988], ["O", 0.2599, 0.7468, 0.4257], ["O", 0.2222, 0.5081, 0.7369], ["O", 0.3643, 0.9268, 0.3246], ["Ca", 0.6946, 0.3106, 0.3253], ["O", 0.3551, 0.1276, 0.5619], ["O", 0.5452, 0.1459, 0.6895], ["Hf", 0.7213, 0.2833, 0.6633], ["Ca", 0.416, 0.8566, 0.8666], ["O", 0.1924, 0.7246, 0.693], ["Hf", 0.5305, 0.9158, 0.3257], ["Ca", 0.0636, 0.3402, 0.5862], ["O", 0.4857, 0.8796, 0.7211], ["O", 0.4587, 0.332, 0.3907], ["Hf", 0.7435, 0.1499, 0.5572], ["O", 0.1102, 0.9021, 0.7583], ["Ca", 0.6607, 0.9356, 0.7758], ["O", 0.7672, 0.9387, 0.4433], ["O", 0.0366, 0.9372, 0.5025], ["O", 0.8138, 0.871, 0.5401], ["O", 0.5101, 0.567, 0.2667], ["Hf", 0.2928, 0.3361, 0.521], ["Hf", 0.6832, 0.4604, 0.8018], ["O", 0.7011, 0.8807, 0.6897], ["O", 0.4043, 0.0138, 0.8141], ["O", 0.7955, 0.6066, 0.5824], ["O", 0.8589, 0.9383, 0.7814], ["Ca", 0.0803, 0.9217, 0.6666], ["O", 0.3292, 0.3442, 0.7225], ["Hf", 0.436, 0.0957, 0.6211], ["O", 0.1832, 0.406, 0.2281], ["Ca", 0.6362, 0.7644, 0.2482], ["Ca", 0.1486, 0.532, 0.8223], ["Ca", 0.3842, 0.6284, 0.5602], ["O", 0.8676, 0.4872, 0.665], ["O", 0.0671, 0.1973, 0.3761], ["Hf", 0.0427, 0.016, 0.7858], ["Ca", 0.8872, 0.0939, 0.6791], ["Ca", 0.577, 0.4915, 0.5736], ["O", 0.5834, 0.7973, 0.5822], ["O", 0.4665, 0.7299, 0.4797], ["O", 0.0903, 0.3055, 0.6706], ["O", 0.9674, 0.9932, 0.6222], ["O", 0.1728, 0.2015, 0.4675], ["Hf", 0.5171, 0.4544, 0.3207], ["Ca", 0.2262, 0.2187, 0.6466], ["O", 0.8574, 0.3047, 0.6024], ["O", 0.3798, 0.6922, 0.6472], ["O", 0.6338, 0.2547, 0.4109], ["Ca", 0.3636, 0.5939, 0.4077], ["Hf", 0.5757, 0.168, 0.8273], ["O", 0.5229, 0.9228, 0.4049], ["O", 0.7077, 0.3458, 0.7434], ["Ca", 0.4895, 0.2943, 0.7167], ["O", 0.6842, 0.8865, 0.317], ["O", 0.4837, 0.3652, 0.5068], ["Ca", 0.3251, 0.5657, 0.2787], ["Hf", 0.5567, 0.4841, 0.4438], ["O", 0.9102, 0.8391, 0.3743], ["O", 0.8808, 0.7375, 0.6871], ["Hf", 0.4865, 0.6243, 0.8251], ["Ca", 0.0424, 0.4671, 0.6863], ["Ca", 0.1476, 0.5874, 0.4854], ["Hf", 0.8504, 0.3173, 0.7796], ["O", 0.8457, 0.2554, 0.7068], ["Ca", 0.8446, 0.7088, 0.5042], ["O", 0.6618, 0.1021, 0.3286], ["O", 0.6987, 0.1293, 0.7968], ["Ca", 0.8754, 0.6402, 0.3572], ["O", 0.5546, 0.0752, 0.8952], ["O", 0.9768, 0.5042, 0.7725], ["Hf", 0.2311, 0.748, 0.6129], ["Hf", 0.0202, 0.4203, 0.3548], ["O", 0.0138, 0.3107, 0.7895], ["O", 0.2937, 0.7701, 0.5349], ["O", 0.4878, 0.6607, 0.751], ["Ca", 0.4217, 0.1145, 0.3766], ["O", 0.3961, 0.7229, 0.3388], ["Hf", 0.1508, 0.3039, 0.7456], ["O", 0.9685, 0.2949, 0.2989], ["Ca", 0.356, 0.3291, 0.8364], ["O", 0.6203, 0.614, 0.6459], ["O", 0.0676, 0.9429, 0.8582], ["Ca", 0.7105, 0.7897, 0.3834], ["O", 0.3067, 0.3897, 0.3322], ["O", 0.8416, 0.6497, 0.8048], ["O", 0.6095, 0.9874, 0.5097], ["O", 0.1414, 0.4683, 0.4144], ["O", 0.5521, 0.5838, 0.3806], ["O", 0.3731, 0.4354, 0.5907], ["O", 0.6355, 0.6512, 0.4902], ["O", 0.7399, 0.5221, 0.4408], ["Hf", 0.6535, 0.8382, 0.5042], ["O", 0.147, 0.2054, 0.5683], ["O", 0.5529, 0.7999, 0.8466], ["Hf", 0.3332, 0.6981, 0.7284], ["O", 0.9451, 0.5204, 0.4892], ["O", 0.2828, 0.746, 0.7934], ["O", 0.5071, 0.2873, 0.8073], ["Ca", 0.8508, 0.0987, 0.3272], ["O", 0.2001, 0.4369, 0.5206], ["Hf", 0.2359, 0.7499, 0.3484], ["Ca", 0.7406, 0.744, 0.743], ["Ca", 0.0102, 0.0093, 0.4242], ["Ca", 0.769, 0.8047, 0.6205], ["H", 0.4539, 0.858, 0.2219], ["H", 0.9665, 0.0137, 0.2392], ["H", 0.1048, 0.4053, 0.2337], ["H", 0.4677, 0.235, 0.2614], ["H", 0.0524, 0.9687, 0.8912], ["H", 0.8685, 0.6982, 0.8362], ["H", 0.6284, 0.1008, 0.916], ["H", 0.1571, 0.6992, 0.9185]]}, "structure_after_r2scan": {"lattice_angstrom": [[12.271, 0.0, 0.0], [-6.135, 10.627, 0.0], [0.0, 0.0, 25.782]], "sites_fractional": [["Mo", 0.1801, 0.7136, 0.0667], ["Te", 0.8465, 0.3786, 0.9985], ["Te", 0.8458, 0.3794, 0.1394], ["Mo", 0.3473, 0.0471, 0.0685], ["Te", 0.0102, 0.7123, 0.9986], ["Te", 0.0139, 0.7114, 0.1377], ["Mo", 0.1805, 0.2136, 0.0693], ["Te", 0.8471, 0.879, 0.9983], ["Te", 0.8451, 0.8773, 0.1386], ["Mo", 0.3432, 0.5417, 0.0681], ["Te", 0.0134, 0.2127, 0.9995], ["Te", 0.0124, 0.2118, 0.1389], ["Mo", 0.5141, 0.8804, 0.068], ["Te", 0.1773, 0.5427, 0.9984], ["Te", 0.18, 0.549, 0.1377], ["Mo", 0.5127, 0.381, 0.0688], ["Te", 0.1796, 0.0464, 0.9994], ["Te", 0.1803, 0.0459, 0.1386], ["Mo", 0.6809, 0.711, 0.0677], ["Te", 0.3457, 0.3774, 0.9981], ["Te", 0.3462, 0.3795, 0.1395], ["Mo", 0.8473, 0.0445, 0.0689], ["Te", 0.512, 0.7105, 0.9984], ["Te", 0.5114, 0.7104, 0.1354], ["Mo", 0.6809, 0.2138, 0.0688], ["Te", 0.3487, 0.8822, 0.9984], ["Te", 0.3459, 0.8787, 0.1371], ["Mo", 0.845, 0.5442, 0.0685], ["Te", 0.5141, 0.2152, 0.9992], ["Te", 0.5133, 0.2138, 0.1384], ["Mo", 0.0124, 0.8789, 0.0689], ["Te", 0.6795, 0.5445, 0.9979], ["Te", 0.6798, 0.5456, 0.1388], ["Mo", 0.0119, 0.379, 0.0694], ["Te", 0.6837, 0.0469, 0.0001], ["Te", 0.6803, 0.0461, 0.1385], ["O", 0.7405, 0.3425, 0.8425], ["O", 0.4045, 0.9168, 0.6253], ["Hf", 0.7461, 0.5504, 0.6625], ["Ca", 0.0843, 0.9295, 0.322], ["O", 0.3159, 0.4939, 0.8433], ["O", 0.9918, 0.0298, 0.2749], ["Ca", 0.5228, 0.1989, 0.5016], ["Ca", 0.4232, 0.5221, 0.6789], ["Ca", 0.1898, 0.8639, 0.8311], ["Ca", 0.3578, 0.9607, 0.7268], ["Ca", 0.905, 0.4944, 0.5745], ["O", 0.9058, 0.1445, 0.5336], ["O", 0.6936, 0.4971, 0.3133], ["Ca", 0.9945, 0.6727, 0.7389], ["O", 0.223, 0.0911, 0.3738], ["O", 0.6088, 0.364, 0.6455], ["O", 0.0679, 0.1036, 0.7176], ["O", 0.5214, 0.8636, 0.2445], ["O", 0.3066, 0.0907, 0.673], ["Hf", 0.9814, 0.0296, 0.5484], ["O", 0.5746, 0.525, 0.8367], ["Ca", 0.6942, 0.0949, 0.429], ["O", 0.1982, 0.7196, 0.8863], ["Hf", 0.4143, 0.864, 0.4698], ["O", 0.11, 0.5551, 0.5996], ["O", 0.4852, 0.2563, 0.2958], ["O", 0.3849, 0.0106, 0.4646], ["Hf", 0.806, 0.388, 0.4404], ["Hf", 0.2612, 0.2669, 0.3936], ["Ca", 0.0367, 0.2776, 0.4567], ["O", 0.1481, 0.5645, 0.3148], ["O", 0.1576, 0.1881, 0.8092], ["Hf", 0.558, 0.8766, 0.6471], ["O", 0.8832, 0.458, 0.3657], ["O", 0.1371, 0.8323, 0.6013], ["O", 0.6991, 0.0507, 0.6273], ["O", 0.0841, 0.7542, 0.3336], ["Ca", 0.1215, 0.2414, 0.2855], ["O", 0.6061, 0.1866, 0.587], ["O", 0.883, 0.2739, 0.4104], ["O", 0.357, 0.4274, 0.4471], ["O", 0.658, 0.5166, 0.7351], ["Ca", 0.2169, 0.9431, 0.5235], ["O", 0.7432, 0.2592, 0.5002], ["O", 0.2626, 0.7382, 0.424], ["O", 0.2196, 0.5017, 0.7366], ["O", 0.3646, 0.922, 0.3251], ["Ca", 0.693, 0.3035, 0.3252], ["O", 0.3548, 0.1244, 0.5612], ["O", 0.5408, 0.1353, 0.6899], ["Hf", 0.7178, 0.2719, 0.6646], ["Ca", 0.4148, 0.8539, 0.8646], ["O", 0.1934, 0.724, 0.6934], ["Hf", 0.5323, 0.9138, 0.3268], ["Ca", 0.0625, 0.3341, 0.5859], ["O", 0.4835, 0.8727, 0.7211], ["O", 0.4581, 0.3284, 0.3885], ["Hf", 0.7414, 0.1455, 0.5575], ["O", 0.1052, 0.8949, 0.758], ["Ca", 0.6591, 0.9293, 0.7758], ["O", 0.77, 0.943, 0.4431], ["O", 0.0359, 0.9327, 0.5025], ["O", 0.8105, 0.862, 0.5394], ["O", 0.5028, 0.5554, 0.2625], ["Hf", 0.2905, 0.3312, 0.5196], ["Hf", 0.6828, 0.4548, 0.8029], ["O", 0.6985, 0.8734, 0.6886], ["O", 0.4021, 0.0096, 0.8122], ["O", 0.7859, 0.5922, 0.5814], ["O", 0.8549, 0.9301, 0.7811], ["Ca", 0.076, 0.9158, 0.6668], ["O", 0.3278, 0.3386, 0.727], ["Hf", 0.4341, 0.0911, 0.6209], ["O", 0.1742, 0.394, 0.2241], ["Ca", 0.6268, 0.7568, 0.2528], ["Ca", 0.1472, 0.5266, 0.8216], ["Ca", 0.3836, 0.6229, 0.5614], ["O", 0.8623, 0.4773, 0.6658], ["O", 0.0667, 0.1943, 0.3749], ["Hf", 0.0386, 0.0085, 0.7857], ["Ca", 0.8836, 0.0862, 0.6785], ["Ca", 0.5664, 0.4625, 0.5785], ["O", 0.583, 0.7947, 0.5816], ["O", 0.4629, 0.7236, 0.4817], ["O", 0.0903, 0.2993, 0.6703], ["O", 0.9632, 0.9865, 0.6219], ["O", 0.174, 0.198, 0.4658], ["Hf", 0.5157, 0.4472, 0.3175], ["Ca", 0.2234, 0.214, 0.6456], ["O", 0.8574, 0.2982, 0.6033], ["O", 0.3773, 0.6861, 0.6473], ["O", 0.632, 0.2498, 0.4116], ["Ca", 0.3654, 0.5954, 0.4073], ["Hf", 0.574, 0.163, 0.826], ["O", 0.5223, 0.9118, 0.4055], ["O", 0.7008, 0.3305, 0.7459], ["Ca", 0.4856, 0.2835, 0.7183], ["O", 0.6836, 0.8808, 0.3198], ["O", 0.4834, 0.3645, 0.505], ["Ca", 0.3155, 0.5476, 0.2789], ["Hf", 0.5553, 0.482, 0.441], ["O", 0.9115, 0.8326, 0.3751], ["O", 0.8765, 0.7303, 0.6863], ["Hf", 0.4858, 0.6209, 0.8259], ["Ca", 0.0368, 0.457, 0.6863], ["Ca", 0.1468, 0.5819, 0.4848], ["Hf", 0.8484, 0.3095, 0.7812], ["O", 0.8453, 0.2487, 0.7081], ["Ca", 0.8411, 0.6997, 0.5026], ["O", 0.6622, 0.0984, 0.3313], ["O", 0.6986, 0.1211, 0.7994], ["Ca", 0.8742, 0.6331, 0.3557], ["O", 0.5475, 0.0719, 0.8955], ["O", 0.9732, 0.4967, 0.772], ["Hf", 0.2277, 0.7424, 0.6128], ["Hf", 0.0171, 0.4118, 0.3544], ["O", 0.0139, 0.3068, 0.7911], ["O", 0.2896, 0.7669, 0.5345], ["O", 0.4872, 0.6553, 0.7518], ["Ca", 0.4192, 0.1089, 0.3766], ["O", 0.3949, 0.7163, 0.3334], ["Hf", 0.1466, 0.2963, 0.7457], ["O", 0.9664, 0.2872, 0.2979], ["Ca", 0.3527, 0.3249, 0.8313], ["O", 0.6141, 0.602, 0.6461], ["O", 0.0661, 0.9383, 0.8588], ["Ca", 0.7116, 0.7834, 0.3869], ["O", 0.3032, 0.3799, 0.3284], ["O", 0.842, 0.6439, 0.8058], ["O", 0.6063, 0.9842, 0.5096], ["O", 0.1403, 0.4629, 0.4136], ["O", 0.5493, 0.5775, 0.3759], ["O", 0.367, 0.4237, 0.5916], ["O", 0.6438, 0.6624, 0.4778], ["O", 0.737, 0.5149, 0.4392], ["Hf", 0.6537, 0.8359, 0.5029], ["O", 0.1444, 0.198, 0.5665], ["O", 0.5522, 0.7963, 0.8475], ["Hf", 0.3307, 0.6924, 0.7281], ["O", 0.944, 0.5179, 0.4883], ["O", 0.2803, 0.7391, 0.7938], ["O", 0.5065, 0.2847, 0.8091], ["Ca", 0.8504, 0.0921, 0.3299], ["O", 0.1983, 0.431, 0.5197], ["Hf", 0.2361, 0.7426, 0.3469], ["Ca", 0.7356, 0.7353, 0.7425], ["Ca", 0.0162, 0.0057, 0.4239], ["Ca", 0.7626, 0.7934, 0.6196], ["H", 0.4526, 0.8629, 0.2264], ["H", 0.957, 0.9984, 0.241], ["H", 0.0962, 0.3931, 0.2321], ["H", 0.466, 0.2229, 0.2611], ["H", 0.0575, 0.9739, 0.8907], ["H", 0.8675, 0.6945, 0.8368], ["H", 0.6259, 0.0947, 0.9127], ["H", 0.1591, 0.7042, 0.9199]]}, "definitions": "The barrier for holes is the channel's valence edge less the insulator's, and that for electrons is the insulator's conduction edge less the channel's. By our own rule, the glass's valence edge passes over one filled level for every 20 anions, which in oxides usually puts it 0.2 to 0.7 eV under the highest, and with nitrogen can put it further. Its conduction edge passes over up to as many empty levels that are spread over fewer than ten atoms.", "run_times": ["r²SCAN and HSE06 on the channel in our DFT code, 2 runs (3 to 12 atoms): 17 to 235 s each on 16 vCPUs (AMD EPYC, Intel Xeon).", "melt, quench and vibrations of the glass with PET-MAD, 6 runs (108 atoms): 1,564 to 2,542 s each on 4 vCPUs (AMD EPYC).", "r²SCAN relaxation of the glass in our DFT code, 6 runs (108 atoms): 190 to 633 s each on 16 vCPUs (AMD EPYC, Intel Xeon).", "levels of the glass in our DFT code, once with HSE06 and twice with dielectric-dependent PBE0, 6 runs (108 atoms): 453 to 905 s each on 16 vCPUs (AMD EPYC, Intel Xeon).", "melt and quench of the film with PET-MAD, 16 runs (156 atoms): 2,237 to 2,769 s each on 4 vCPUs (AMD EPYC).", "relaxation of the sheet on the film with PET-MAD and D3, 16 runs (192 atoms): 594 to 1,136 s each on 4 vCPUs (AMD EPYC).", "r²SCAN+rVV10 relaxation of the stack in our DFT code, 16 runs (192 atoms): 153 to 518 s each on 16 vCPUs (AMD EPYC, Intel Xeon)."]}